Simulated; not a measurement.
{"material": "Pd(111) on B₂O₃(01−11) (trigonal boria structure)", "family": "metal films on oxides and halides", "design": {"metal": "Pd(111)", "substrate": "B2O3(01-11)"}, "interface": "Pd(111) on B₂O₃(01−11) (trigonal boria structure)", "metal_structure": "fcc", "model": "A clean film on a clean face, at 0 K. It is strained to a common cell with at least six of its atoms to a layer, and never to a smaller one or a multiple of that, even where the two lattices match, so it usually meets the face at many different sites. The work of adhesion is the work to part them, or twice the metal's surface energy if that is less. The contact angle follows from it by the Young–Dupré equation.", "method": "r²SCAN+rVV10 with PAW at 450 eV, in the DFT code. The learned potential PET-MAD searched for the face's reconstruction and the film's placing, and DFT relaxed the lowest that it found, with the ceramic's lower half held and the film's outer layers rigid. There is no dipole correction. Each material's crystal and surface energy, and an insulator's band edges, were calculated once beforehand, and aren't among this design's timed runs.", "check_against_measurements": {"summary": "The work of adhesion was compared with published wetting, mostly read at second hand (Harding 1970, Ogino 1973, Li 1992, Gladkikh 2015, and others). Nearly all is of liquid drops, whose works were divided by 0.78, the median ratio of the liquids' measured tensions to the calculated surface energies. On 46 pairs, changes were 0.73 J/m² off, against 0.84 for predicting none, but changes of substrate alone were no better than predicting none, and Fe, Co and Ni on silica came out about 1 J/m² too low. So the least change is supported only for a change of metal. A single contact angle, fitted to all pairs, does better, at 0.60. Pairs that reacted in the laboratory were left out, though some are allowed here, such as Ti on MgO. The angle was not scored, and the height and the barrier are unchecked. Three pairs that were found later, on Y₂O₃ and BaTiO₃, were missed by 0.4 to 0.6 J/m², and leave those figures nearly as they are. Only 16 of the listed crystals were compared, so the rest are unchecked, as are films of Sb, Bi and compounds.", "properties": {"work of adhesion": {"bar": "missed, with an error in a change of 0.73 J/m² where at most 0.45 was allowed, and 73% of signs right where 80% were needed", "least_change_taken_as_resolved": "0.8 J/m²"}}, "failed": {"a work of adhesion's change between two substrates": "an error in a change of 0.68 J/m², against a bar of 0.45 and 0.60 for predicting no change"}}, "work_of_adhesion_J_per_m2": 0.46, "work_to_part_J_per_m2": 0.46, "work_to_part_before_sides_relax_J_per_m2": 0.49, "work_to_part_by_PET_MAD_J_per_m2": 0.27, "given_back_as_sides_relax_J_per_m2": {"film": 0.0, "ceramic": 0.03}, "contact_angle_degrees": 139, "metal_surface_energy_J_per_m2": 1.89, "ceramic_surface_energy_mean_of_both_faces_J_per_m2": 0.57, "first_layer_above_highest_ceramic_atom_angstrom": 2.36, "first_layer_to_nearest_ceramic_atom": {"Pd–O": {"least_angstrom": 2.42, "mean_angstrom": 3.05, "film_atoms": 12, "film_atoms_near_the_least": 3, "near_means_within_angstrom": 0.35}, "Pd–B": {"least_angstrom": 2.91, "mean_angstrom": 3.37, "film_atoms": 12, "film_atoms_near_the_least": 3, "near_means_within_angstrom": 0.35}}, "in_the_top_angstrom_of_a_cell_of_the_bare_face": "4 O and 3 B", "area_angstrom2": 78.1, "film_principal_strains": [0.0609, -0.0643], "angle_as_laid_between_film_shortest_in_plane_bond_and_face_shortest_repeat_degrees": 0.0, "k_mesh": [3, 3, 1], "electron_barrier_with_HSE06_edges_eV": 3.59, "ceramic_HSE06_gap_on_its_mesh_eV": 8.53, "barrier_range_over_the_middle_atoms_eV": 0.29, "barrier_definition": "The bulk's HSE06 conduction edge, lined up on the electrostatic potential at the slab's middle atoms, less the slab's r²SCAN+rVV10 Fermi level. The range is the span of those atoms' line-ups. That span is between single sites of a thin, relaxed slab, and isn't the mean's error. In 173 test designs the innermost atoms alone moved the mean by at most about 0.25 eV.", "bulk_HSE06_and_r2SCAN_edges_seconds_on_16_CPUs": 144, "crystals": ["B₂O₃ is indexed in P3121, with a = 4.324 Å, c = 8.221 Å, as DFT relaxed it. It started from the Crystallography Open Database's entry 1510796, which PET-MAD relaxed first."], "structure_relaxed_by_PET_MAD": {"cell_angstrom": [[-8.648, 0.0, 0.0], [-2.162, -9.034, 0.0], [0.0, 0.0, 29.403]], "elements": ["O", "O", "B", "B", "O", "O", "O", "O", "B", "B", "O", "O", "B", "B", "O", "O", "B", "B", "O", "O", "B", "B", "O", "O", "O", "O", "B", "B", "O", "O", "O", "O", "B", "B", "O", "O", "O", "O", "B", "B", "O", "O", "B", "B", "O", "O", "B", "B", "O", "O", "B", "B", "O", "O", "O", "O", "B", "B", "O", "O", "O", "O", "B", "B", "O", "O", "O", "O", "B", "B", "O", "O", "B", "B", "O", "O", "B", "B", "O", "O", "B", "B", "O", "O", "O", "O", "B", "B", "O", "O", "Pd", "Pd", "Pd", "Pd", "Pd", "Pd", "Pd", "Pd", "Pd", "Pd", "Pd", "Pd", "Pd", "Pd", "Pd", "Pd", "Pd", "Pd", "Pd", "Pd", "Pd", "Pd", "Pd", "Pd", "Pd", "Pd", "Pd", "Pd", "Pd", "Pd", "Pd", "Pd", "Pd", "Pd", "Pd", "Pd", "Pd", "Pd", "Pd", "Pd", "Pd", "Pd", "Pd", "Pd", "Pd", "Pd", "Pd", "Pd"], "positions_angstrom": [[-4.714, -7.38, 5.5], [-9.038, -7.38, 5.5], [-4.133, -8.528, 5.929], [-8.457, -8.528, 5.929], [-6.943, -0.705, 5.776], [-2.619, -0.705, 5.776], [-6.168, -5.652, 6.043], [-1.844, -5.652, 6.043], [-5.274, -6.573, 6.46], [-9.598, -6.573, 6.46], [-3.696, -4.31, 6.381], [-8.02, -4.31, 6.381], [-6.655, -4.462, 6.436], [-2.331, -4.462, 6.436], [-3.024, -8.466, 6.755], [-7.348, -8.466, 6.755], [-4.484, -3.27, 6.763], [-8.808, -3.27, 6.763], [-5.856, -3.382, 6.752], [-1.533, -3.382, 6.752], [-7.208, -1.299, 6.985], [-2.884, -1.299, 6.985], [-3.982, -2.08, 7.182], [-8.306, -2.08, 7.182], [-4.968, -6.821, 7.79], [-9.291, -6.821, 7.79], [-3.332, -8.99, 7.98], [-7.656, -8.99, 7.98], [-6.537, -0.85, 8.108], [-2.213, -0.85, 8.108], [-6.629, -5.603, 8.932], [-2.305, -5.603, 8.932], [-5.557, -6.456, 8.971], [-9.881, -6.456, 8.971], [-2.628, -8.581, 9.068], [-6.951, -8.581, 9.068], [-3.997, -4.143, 9.532], [-8.321, -4.143, 9.532], [-7.285, -4.939, 9.93], [-2.962, -4.939, 9.93], [-5.85, -2.801, 9.938], [-1.526, -2.801, 9.938], [-4.488, -2.956, 9.995], [-8.811, -2.956, 9.995], [-4.977, -6.872, 10.154], [-9.301, -6.872, 10.154], [-6.649, -1.738, 10.264], [-2.325, -1.736, 10.262], [-8.012, -1.898, 10.344], [-3.688, -1.896, 10.341], [-2.925, -8.844, 10.385], [-7.25, -8.846, 10.384], [-6.144, -0.579, 10.791], [-1.818, -0.579, 10.792], [-6.945, -5.141, 11.246], [-2.622, -5.155, 11.246], [-5.522, -7.339, 11.322], [-9.845, -7.337, 11.325], [-6.58, -8.197, 11.385], [-2.256, -8.195, 11.387], [-4.343, -3.86, 12.268], [-8.671, -3.852, 12.284], [-3.309, -4.771, 12.341], [-7.623, -4.747, 12.342], [-4.918, -6.987, 12.515], [-9.237, -6.99, 12.521], [-6.113, -2.675, 13.258], [-1.794, -2.687, 13.309], [-5.001, -3.443, 13.4], [-9.338, -3.468, 13.424], [-7.996, -1.398, 13.724], [-3.67, -1.396, 13.734], [-6.621, -1.497, 13.693], [-2.293, -1.499, 13.726], [-7.272, -5.303, 13.554], [-2.982, -5.336, 13.555], [-4.471, -0.308, 13.985], [-0.141, -0.309, 14.002], [-5.838, -0.438, 14.037], [-1.507, -0.439, 14.074], [-5.236, -7.235, 13.822], [-9.52, -7.26, 13.832], [-6.151, -8.118, 14.28], [-10.449, -8.124, 14.305], [-4.714, -4.077, 14.598], [-9.063, -4.132, 14.609], [-4.051, -5.281, 14.416], [-8.337, -5.298, 14.418], [-4.659, -6.445, 14.812], [-8.884, -6.494, 14.807], [-13.877, -11.004, 17.145], [-12.595, -8.774, 17.162], [-11.35, -6.505, 17.183], [-12.287, -13.249, 17.118], [-10.984, -11.025, 17.152], [-9.733, -8.775, 17.154], [-8.48, -6.514, 17.155], [-9.375, -13.272, 17.158], [-16.773, -11.011, 17.147], [-15.48, -8.774, 17.148], [-14.229, -6.502, 17.15], [-15.149, -13.247, 17.152], [-15.349, -11.582, 19.42], [-14.087, -9.327, 19.419], [-12.825, -7.072, 19.427], [-13.728, -13.841, 19.393], [-12.466, -11.587, 19.413], [-11.2, -9.334, 19.421], [-9.941, -7.073, 19.43], [-10.851, -13.844, 19.405], [-9.58, -11.589, 19.423], [-8.316, -9.326, 19.409], [-15.71, -7.06, 19.388], [-16.608, -13.843, 19.416], [-16.806, -12.199, 21.656], [-15.545, -9.941, 21.656], [-14.284, -7.682, 21.656], [-13.022, -5.424, 21.656], [-13.923, -12.199, 21.656], [-12.662, -9.941, 21.656], [-11.401, -7.682, 21.656], [-10.14, -5.424, 21.656], [-11.041, -12.199, 21.656], [-9.78, -9.941, 21.656], [-8.519, -7.682, 21.656], [-7.257, -5.424, 21.656], [-14.044, -10.693, 23.903], [-12.782, -8.435, 23.903], [-11.521, -6.176, 23.903], [-12.422, -12.952, 23.903], [-11.161, -10.693, 23.903], [-9.9, -8.435, 23.903], [-8.639, -6.176, 23.903], [-9.54, -12.952, 23.903], [-16.926, -10.693, 23.903], [-15.665, -8.435, 23.903], [-14.404, -6.176, 23.903], [-15.305, -12.952, 23.903]]}, "structure_relaxed_by_DFT": {"cell_angstrom": [[-8.648, 0.0, 0.0], [-2.162, -9.034, 0.0], [0.0, 0.0, 29.403]], "elements": ["O", "O", "B", "B", "O", "O", "O", "O", "B", "B", "O", "O", "B", "B", "O", "O", "B", "B", "O", "O", "B", "B", "O", "O", "O", "O", "B", "B", "O", "O", "O", "O", "B", "B", "O", "O", "O", "O", "B", "B", "O", "O", "B", "B", "O", "O", "B", "B", "O", "O", "B", "B", "O", "O", "O", "O", "B", "B", "O", "O", "O", "O", "B", "B", "O", "O", "O", "O", "B", "B", "O", "O", "B", "B", "O", "O", "B", "B", "O", "O", "B", "B", "O", "O", "O", "O", "B", "B", "O", "O", "Pd", "Pd", "Pd", "Pd", "Pd", "Pd", "Pd", "Pd", "Pd", "Pd", "Pd", "Pd", "Pd", "Pd", "Pd", "Pd", "Pd", "Pd", "Pd", "Pd", "Pd", "Pd", "Pd", "Pd", "Pd", "Pd", "Pd", "Pd", "Pd", "Pd", "Pd", "Pd", "Pd", "Pd", "Pd", "Pd", "Pd", "Pd", "Pd", "Pd", "Pd", "Pd", "Pd", "Pd", "Pd", "Pd", "Pd", "Pd"], "positions_angstrom": [[-4.714, -7.38, 5.5], [-9.038, -7.38, 5.5], [-4.133, -8.528, 5.929], [-8.457, -8.528, 5.929], [-6.943, -0.705, 5.776], [-2.619, -0.705, 5.776], [-6.168, -5.652, 6.043], [-1.844, -5.652, 6.043], [-5.274, -6.573, 6.46], [-9.598, -6.573, 6.46], [-3.696, -4.31, 6.381], [-8.02, -4.31, 6.381], [-6.655, -4.462, 6.436], [-2.331, -4.462, 6.436], [-3.024, -8.466, 6.755], [-7.348, -8.466, 6.755], [-4.484, -3.27, 6.763], [-8.808, -3.27, 6.763], [-5.856, -3.382, 6.752], [-1.533, -3.382, 6.752], [-7.208, -1.299, 6.985], [-2.884, -1.299, 6.985], [-3.982, -2.08, 7.182], [-8.306, -2.08, 7.182], [-4.968, -6.821, 7.79], [-9.291, -6.821, 7.79], [-3.332, -8.99, 7.98], [-7.656, -8.99, 7.98], [-6.537, -0.85, 8.108], [-2.213, -0.85, 8.108], [-6.629, -5.603, 8.932], [-2.305, -5.603, 8.932], [-5.557, -6.456, 8.971], [-9.881, -6.456, 8.971], [-2.628, -8.581, 9.068], [-6.951, -8.581, 9.068], [-3.997, -4.143, 9.532], [-8.321, -4.143, 9.532], [-7.285, -4.939, 9.93], [-2.962, -4.939, 9.93], [-5.85, -2.801, 9.938], [-1.526, -2.801, 9.938], [-4.488, -2.956, 9.995], [-8.811, -2.956, 9.995], [-4.977, -6.872, 10.154], [-9.301, -6.872, 10.154], [-6.648, -1.738, 10.272], [-2.324, -1.737, 10.273], [-8.013, -1.889, 10.326], [-3.689, -1.889, 10.326], [-2.929, -8.835, 10.392], [-7.255, -8.835, 10.391], [-6.146, -0.574, 10.787], [-1.821, -0.574, 10.789], [-6.946, -5.156, 11.239], [-2.626, -5.166, 11.241], [-5.532, -7.313, 11.33], [-9.856, -7.309, 11.334], [-6.592, -8.177, 11.383], [-2.265, -8.176, 11.386], [-4.349, -3.852, 12.224], [-8.676, -3.848, 12.227], [-3.316, -4.759, 12.34], [-7.63, -4.74, 12.337], [-4.93, -6.947, 12.505], [-9.253, -6.942, 12.511], [-6.131, -2.646, 13.17], [-1.807, -2.647, 13.197], [-5.027, -3.42, 13.348], [-9.358, -3.434, 13.357], [-8.014, -1.361, 13.633], [-3.686, -1.361, 13.65], [-6.641, -1.471, 13.622], [-2.312, -1.467, 13.642], [-7.287, -5.268, 13.554], [-2.994, -5.297, 13.56], [-4.49, -0.279, 13.934], [-0.158, -0.275, 13.941], [-5.856, -0.415, 13.97], [-1.525, -0.408, 13.987], [-5.258, -7.198, 13.818], [-9.547, -7.21, 13.83], [-6.175, -8.091, 14.239], [-10.469, -8.096, 14.264], [-4.761, -4.038, 14.544], [-9.096, -4.069, 14.545], [-4.069, -5.233, 14.426], [-8.357, -5.236, 14.426], [-4.694, -6.403, 14.791], [-8.935, -6.431, 14.791], [-13.824, -10.988, 17.146], [-12.542, -8.755, 17.17], [-11.293, -6.492, 17.187], [-12.229, -13.24, 17.136], [-10.934, -11.009, 17.153], [-9.679, -8.758, 17.166], [-8.41, -6.506, 17.148], [-9.329, -13.252, 17.136], [-16.714, -11.001, 17.153], [-15.423, -8.761, 17.156], [-14.186, -6.478, 17.156], [-15.068, -13.244, 17.142], [-15.342, -11.584, 19.402], [-14.084, -9.328, 19.406], [-12.829, -7.069, 19.41], [-13.726, -13.841, 19.392], [-12.46, -11.585, 19.398], [-11.197, -9.329, 19.41], [-9.934, -7.071, 19.415], [-10.844, -13.844, 19.388], [-9.576, -11.589, 19.402], [-8.313, -9.329, 19.4], [-15.708, -7.062, 19.383], [-16.603, -13.841, 19.394], [-16.834, -12.195, 21.624], [-15.573, -9.936, 21.624], [-14.312, -7.678, 21.624], [-13.05, -5.419, 21.624], [-13.951, -12.195, 21.624], [-12.69, -9.936, 21.624], [-11.429, -7.678, 21.624], [-10.168, -5.419, 21.624], [-11.069, -12.195, 21.624], [-9.808, -9.936, 21.624], [-8.546, -7.678, 21.624], [-7.285, -5.419, 21.624], [-14.071, -10.689, 23.871], [-12.81, -8.431, 23.871], [-11.549, -6.172, 23.871], [-12.45, -12.948, 23.871], [-11.189, -10.689, 23.871], [-9.928, -8.431, 23.871], [-8.667, -6.172, 23.871], [-9.567, -12.948, 23.871], [-16.954, -10.689, 23.871], [-15.693, -8.431, 23.871], [-14.432, -6.172, 23.871], [-15.332, -12.948, 23.871]]}, "run_times": ["search of a film's placings with PET-MAD (138 atoms): 100 s on 16 vCPUs (AMD EPYC).", "r²SCAN+rVV10 relaxation of a slab, 5 runs (48 to 138 atoms): 48 to 369 s each on 16 vCPUs (AMD EPYC, Intel Xeon).", "r²SCAN+rVV10 levels of a slab (138 atoms): 112 s on 16 vCPUs (Intel Xeon)."]}